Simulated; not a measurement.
{"series": "Responses to fields and strains: GaN with 4 X on cation sites and 4 Ti on cation sites, in a cell of 48 formula units, as a film at 0% strain", "what_changes": "the element X", "about": "These values are gathered from the members' own records, and the series may have further members that aren't given here. A pair of members is compared in the methods that have both. The methods disagree on it if two put it in opposite orders, each by more than any stated margin, and it's otherwise too close to tell if one is within that margin. Signs are counted likewise. A percentage is null where the mean size is within the margin. Agreement between methods doesn't show that they're right.", "quantities": [{"quantity": "the wurtzite phase's static permittivity along c", "methods_and_checks": ["DFT, for one domain at 0 K, from structures that the learned potential PET-MAD proposed. Each functional has its own relaxations. Against measurements, the static permittivity of stress-free cells in r²SCAN+rVV10 had errors of +0 to +1% (2 values) in GaN."], "members": [{"member": "Mg", "r²SCAN+rVV10": 11.87, "r²SCAN": 11.97, "PBEsol": 12.7, "LDA": 12.24}, {"member": "Ca", "r²SCAN+rVV10": 13.01, "r²SCAN": 13.14, "PBEsol": 13.94, "LDA": 13.39}, {"member": "Zn", "r²SCAN+rVV10": 12.26, "r²SCAN": 12.38, "PBEsol": 13.12, "LDA": 12.62}], "agreement": {"margin": 0.05, "all methods": {"on_each_member's_sign": {"agree": 3, "disagree": 0}, "on_each_pair's_order": {"agree": 3, "disagree": 0}}, "r²SCAN against r²SCAN+rVV10": {"on_each_member's_sign": {"agree": 3, "disagree": 0}, "on_each_pair's_order": {"agree": 3, "disagree": 0}, "mean_difference": 0.117, "mean_absolute_difference_as_percent_of_the_mean_size": 0.9, "mean_absolute_difference_in_changes_between_members_as_percent_of_their_mean_size": 2.6}, "PBEsol against r²SCAN+rVV10": {"on_each_member's_sign": {"agree": 3, "disagree": 0}, "on_each_pair's_order": {"agree": 3, "disagree": 0}, "mean_difference": 0.873, "mean_absolute_difference_as_percent_of_the_mean_size": 7.1, "mean_absolute_difference_in_changes_between_members_as_percent_of_their_mean_size": 8.8}, "LDA against r²SCAN+rVV10": {"on_each_member's_sign": {"agree": 3, "disagree": 0}, "on_each_pair's_order": {"agree": 3, "disagree": 0}, "mean_difference": 0.37, "mean_absolute_difference_as_percent_of_the_mean_size": 3.0, "mean_absolute_difference_in_changes_between_members_as_percent_of_their_mean_size": 1.8}}}, {"quantity": "the wurtzite phase's e33, in C/m²", "methods_and_checks": ["DFT, for one domain at 0 K, from structures that the learned potential PET-MAD proposed. Each functional has its own relaxations. This quantity wasn't checked against measurements in GaN."], "members": [{"member": "Mg", "r²SCAN+rVV10": 0.99, "r²SCAN": 0.92, "PBEsol": 0.97, "LDA": 1.05}, {"member": "Ca", "r²SCAN+rVV10": 1.14, "r²SCAN": 1.09, "PBEsol": 1.15, "LDA": 1.19}, {"member": "Zn", "r²SCAN+rVV10": 0.9, "r²SCAN": 0.83, "PBEsol": 0.87, "LDA": 0.95}], "agreement": {"margin": 0.015, "all methods": {"on_each_member's_sign": {"agree": 3, "disagree": 0}, "on_each_pair's_order": {"agree": 3, "disagree": 0}}, "r²SCAN against r²SCAN+rVV10": {"on_each_member's_sign": {"agree": 3, "disagree": 0}, "on_each_pair's_order": {"agree": 3, "disagree": 0}, "mean_difference": -0.0633, "mean_absolute_difference_as_percent_of_the_mean_size": 6.3, "mean_absolute_difference_in_changes_between_members_as_percent_of_their_mean_size": 8.3}, "PBEsol against r²SCAN+rVV10": {"on_each_member's_sign": {"agree": 3, "disagree": 0}, "on_each_pair's_order": {"agree": 3, "disagree": 0}, "mean_difference": -0.0133, "mean_absolute_difference_as_percent_of_the_mean_size": 2.0, "mean_absolute_difference_in_changes_between_members_as_percent_of_their_mean_size": 16.7}, "LDA against r²SCAN+rVV10": {"on_each_member's_sign": {"agree": 3, "disagree": 0}, "on_each_pair's_order": {"agree": 3, "disagree": 0}, "mean_difference": 0.0533, "mean_absolute_difference_as_percent_of_the_mean_size": 5.3, "mean_absolute_difference_in_changes_between_members_as_percent_of_their_mean_size": 4.2}}}, {"quantity": "the wurtzite phase's d33 with its plane clamped, in pm/V", "methods_and_checks": ["DFT, for one domain at 0 K, from structures that the learned potential PET-MAD proposed. Each functional has its own relaxations. This quantity wasn't checked against measurements in GaN."], "members": [{"member": "Mg", "r²SCAN+rVV10": 2.91, "r²SCAN": 2.71, "PBEsol": 3.02, "LDA": 3.06}, {"member": "Ca", "r²SCAN+rVV10": 3.72, "r²SCAN": 3.6, "PBEsol": 3.99, "LDA": 3.87}, {"member": "Zn", "r²SCAN+rVV10": 2.54, "r²SCAN": 2.34, "PBEsol": 2.57, "LDA": 2.62}], "agreement": {"margin": 0.05, "all methods": {"on_each_member's_sign": {"agree": 3, "disagree": 0}, "on_each_pair's_order": {"agree": 3, "disagree": 0}}, "r²SCAN against r²SCAN+rVV10": {"on_each_member's_sign": {"agree": 3, "disagree": 0}, "on_each_pair's_order": {"agree": 3, "disagree": 0}, "mean_difference": -0.173, "mean_absolute_difference_as_percent_of_the_mean_size": 5.7, "mean_absolute_difference_in_changes_between_members_as_percent_of_their_mean_size": 6.8}, "PBEsol against r²SCAN+rVV10": {"on_each_member's_sign": {"agree": 3, "disagree": 0}, "on_each_pair's_order": {"agree": 3, "disagree": 0}, "mean_difference": 0.137, "mean_absolute_difference_as_percent_of_the_mean_size": 4.5, "mean_absolute_difference_in_changes_between_members_as_percent_of_their_mean_size": 20.3}, "LDA against r²SCAN+rVV10": {"on_each_member's_sign": {"agree": 3, "disagree": 0}, "on_each_pair's_order": {"agree": 3, "disagree": 0}, "mean_difference": 0.127, "mean_absolute_difference_as_percent_of_the_mean_size": 4.1, "mean_absolute_difference_in_changes_between_members_as_percent_of_their_mean_size": 5.9}}}, {"quantity": "the wurtzite phase's thickness coupling kt², in %", "methods_and_checks": ["DFT, for one domain at 0 K, from structures that the learned potential PET-MAD proposed. Each functional has its own relaxations. This quantity wasn't checked against measurements in GaN."], "members": [{"member": "Mg", "r²SCAN+rVV10": 2.7, "r²SCAN": 2.3, "PBEsol": 2.5, "LDA": 2.9}, {"member": "Ca", "r²SCAN+rVV10": 3.6, "r²SCAN": 3.3, "PBEsol": 3.6, "LDA": 3.8}, {"member": "Zn", "r²SCAN+rVV10": 2.1, "r²SCAN": 1.7, "PBEsol": 1.9, "LDA": 2.2}], "agreement": {"margin": 0.15, "all methods": {"on_each_member's_sign": {"agree": 3, "disagree": 0}, "on_each_pair's_order": {"agree": 3, "disagree": 0}}, "r²SCAN against r²SCAN+rVV10": {"on_each_member's_sign": {"agree": 3, "disagree": 0}, "on_each_pair's_order": {"agree": 3, "disagree": 0}, "mean_difference": -0.367, "mean_absolute_difference_as_percent_of_the_mean_size": 13.1, "mean_absolute_difference_in_changes_between_members_as_percent_of_their_mean_size": 6.7}, "PBEsol against r²SCAN+rVV10": {"on_each_member's_sign": {"agree": 3, "disagree": 0}, "on_each_pair's_order": {"agree": 3, "disagree": 0}, "mean_difference": -0.133, "mean_absolute_difference_as_percent_of_the_mean_size": 4.8, "mean_absolute_difference_in_changes_between_members_as_percent_of_their_mean_size": 13.3}, "LDA against r²SCAN+rVV10": {"on_each_member's_sign": {"agree": 3, "disagree": 0}, "on_each_pair's_order": {"agree": 3, "disagree": 0}, "mean_difference": 0.167, "mean_absolute_difference_as_percent_of_the_mean_size": 6.0, "mean_absolute_difference_in_changes_between_members_as_percent_of_their_mean_size": 6.7}}}, {"quantity": "the wurtzite phase's C33, in GPa", "methods_and_checks": ["DFT, for one domain at 0 K, from structures that the learned potential PET-MAD proposed. Each functional has its own relaxations. Against measurements, the stiffness of stress-free cells in r²SCAN+rVV10 had errors of −2 to +5% (5 values) in GaN."], "members": [{"member": "Mg", "r²SCAN+rVV10": 341.0, "r²SCAN": 338.0, "PBEsol": 321.0, "LDA": 343.0}, {"member": "Ca", "r²SCAN+rVV10": 307.0, "r²SCAN": 303.0, "PBEsol": 288.0, "LDA": 309.0}, {"member": "Zn", "r²SCAN+rVV10": 356.0, "r²SCAN": 353.0, "PBEsol": 338.0, "LDA": 361.0}], "agreement": {"margin": 1.5, "all methods": {"on_each_member's_sign": {"agree": 3, "disagree": 0}, "on_each_pair's_order": {"agree": 3, "disagree": 0}}, "r²SCAN against r²SCAN+rVV10": {"on_each_member's_sign": {"agree": 3, "disagree": 0}, "on_each_pair's_order": {"agree": 3, "disagree": 0}, "mean_difference": -3.33, "mean_absolute_difference_as_percent_of_the_mean_size": 1.0, "mean_absolute_difference_in_changes_between_members_as_percent_of_their_mean_size": 2.0}, "PBEsol against r²SCAN+rVV10": {"on_each_member's_sign": {"agree": 3, "disagree": 0}, "on_each_pair's_order": {"agree": 3, "disagree": 0}, "mean_difference": -19.0, "mean_absolute_difference_as_percent_of_the_mean_size": 5.7, "mean_absolute_difference_in_changes_between_members_as_percent_of_their_mean_size": 4.1}, "LDA against r²SCAN+rVV10": {"on_each_member's_sign": {"agree": 3, "disagree": 0}, "on_each_pair's_order": {"agree": 3, "disagree": 0}, "mean_difference": 3.0, "mean_absolute_difference_as_percent_of_the_mean_size": 0.9, "mean_absolute_difference_in_changes_between_members_as_percent_of_their_mean_size": 6.1}}}]}